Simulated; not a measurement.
{"formula": "SbO2", "space_group": "C2/c", "property": "Seebeck coefficient against doping and temperature", "of": {"carriers": "electrons"}, "method": {"name": "Boltzmann equation at a constant relaxation time, on HSE06's bands with spin–orbit coupling, as our own script fitted them to its levels and r²SCAN's", "program": "The DFT code and BoltzTraP2 26.3.1"}, "notes": ["BoltzTraP2 interpolated the bands from 329 k-points that symmetry leaves distinct, and misses further points near the edges by about 1 meV.", "Each mass is that of one parabolic band with as many electrons and the same conductivity or Seebeck coefficient.", "The values without an axis are for grains of all orientations side by side. In so low a symmetry the axes are the conductivity's principal ones, which are found anew at each doping and temperature.", "While one sign of carrier conducts, the coefficient depends on how the relaxation time changes with energy, and not on its length. The second set of values has scattering in proportion to the density of states, which in doped crystals missed measurements by more, nearly always falling short, and sometimes had the wrong sign.", "The highest power factor is sought among the dopings of 10¹⁷ to 10²¹ per cm³ that give the coefficient the carriers' own sign, and leave the Fermi level within 0.5 eV of the gap.", "Doping only moves the Fermi level in the static crystal's bands, which is crude at 10²¹ per cm³. Phonon drag and polarons are left out, and whether the crystal can be so doped or so heated isn't calculated.", "The remaining notes are on the crystal's structure and ground state.", "The gap in r²SCAN is typically 20 to 30% too narrow, by our tests."], "caution": "Some of these results are doubtful; see the notes after them.", "structure": {"cell": {"a": 12.127, "b": 4.864, "c": 5.406, "beta": 104.21}, "sites": [["Sb", "4c", 0.25, 0.25, 0], ["Sb", "4e", 0, 0.2124, 0.25], ["O", "8f", 0.0938, 0.0876, 0.9657], ["O", "8f", 0.1924, 0.4483, 0.6761]], "relaxed_in": "r²SCAN", "starting_structure": "a measured one from the Crystallography Open Database"}, "values": {"net_doping_per_cm3": [1e+18, 1e+19, 1e+20, 1e+21], "seebeck_coefficient_microvolt_per_K": {"300 K": [-533, -335, -147, -31], "600 K": [-610, -412, -218, -61], "900 K": [-655, -457, -261, -86]}, "seebeck_coefficient_with_scattering_by_density_of_states_microvolt_per_K": {"300 K": [-500, -304, -121, -27], "600 K": [-577, -379, -187, -50], "900 K": [-624, -426, -231, -71]}, "seebeck_coefficient_by_axis_microvolt_per_K": {"best conducting": {"300 K": [-532, -334, -146, -32], "600 K": [-609, -411, -217, -62], "900 K": [-655, -457, -261, -88]}, "second": {"300 K": [-533, -335, -147, -31], "600 K": [-610, -412, -219, -61], "900 K": [-655, -457, -261, -85]}, "third": {"300 K": [-544, -347, -158, -22], "600 K": [-617, -418, -222, -48], "900 K": [-654, -456, -258, -73]}}, "conductivity_over_relaxation_time_1e18_per_ohm_m_s": {"300 K": [0.037, 0.37, 3.6, 30], "600 K": [0.035, 0.35, 3.4, 29], "900 K": [0.033, 0.33, 3.2, 28]}, "conductivity_over_relaxation_time_by_axis_1e18_per_ohm_m_s": {"best conducting": {"300 K": [0.062, 0.62, 6.0, 49], "600 K": [0.058, 0.58, 5.7, 48], "900 K": [0.054, 0.54, 5.4, 48]}, "second": {"300 K": [0.042, 0.42, 4.1, 34], "600 K": [0.039, 0.39, 3.9, 33], "900 K": [0.037, 0.37, 3.7, 32]}, "third": {"300 K": [0.007, 0.07, 0.72, 5.7], "600 K": [0.0071, 0.072, 0.72, 5.6], "900 K": [0.0069, 0.068, 0.68, 5.4]}}, "fermi_level_above_the_conduction_band_bottom_eV": {"300 K": [-0.1, -0.04, 0.04, 0.27], "600 K": [-0.25, -0.13, 0.0, 0.26], "900 K": [-0.42, -0.24, -0.05, 0.26]}, "conductivity_mass_in_electron_masses": {"300 K": [0.76, 0.77, 0.78, 0.95], "600 K": [0.81, 0.81, 0.83, 0.97], "900 K": [0.86, 0.86, 0.87, 0.99]}, "seebeck_mass_in_electron_masses": {"300 K": [1.4, 1.3, 1.3, 1.0], "600 K": [1.2, 1.2, 1.2, 1.0], "900 K": [1.2, 1.2, 1.1, 1.0]}, "highest_power_factor_over_relaxation_time_1e10_W_per_m_K2_s": {"300 K": 7.8, "600 K": 18, "900 K": 28}, "doping_at_that_power_factor_per_cm3": {"300 K": 9e+19, "600 K": 2e+20, "900 K": 3e+20}, "seebeck_coefficient_at_that_power_factor_microvolt_per_K": {"300 K": -156, "600 K": -155, "900 K": -162}, "gap_of_these_bands_eV": 3.5}, "ground_state": {"method": "r²SCAN", "program": "dft", "energy_above_hull_meV_per_atom": 0, "magnetic_order": "none"}, "notes_on_the_results": {"notes": ["The bands are r²SCAN's, corrected by a fit to HSE06's own levels at 42 k-points. Near the edges the fit misses a point that is left out of it by about 2 meV, on average.", "The bands have a gap of 3.50 eV, against a gap of 2.82 eV in r²SCAN with spin–orbit coupling.", "Within 0.3 eV of their bottom, the conduction bands have minima at the zone-boundary point k = (1, 0, 0) (one valley). Here k is in the reciprocal axes of the conventional cell. Valleys with a barrier of under 15 meV between them count as one."], "on_the_method": {"known_error": "In our only tests with gaps over 1 eV in r²SCAN, on three oxides and TiCoSb, whose gaps reach 2.2 eV, it fell short of all 14 measured coefficients, typically by a third."}}, "run_times": {"this_property": ["r²SCAN+SOC single point with band energies, 6 runs (12 atoms, 60 k-points): from 7 s (bands at 12 k-points) to 26 s (bands at 80 k-points) on 16 vCPUs (AMD EPYC), summing to 87 s.", "Gaussian-process model of a hybrid's correction to the bands, 3 runs: 1 to 2 s each on 4 vCPUs (AMD EPYC), summing to 5 s.", "HSE06+SOC single point with band energies, 2 runs (12 atoms, 30 k-points, light settings): 69 s (bands at 12 k-points) and 1.7 min (bands at 18 k-points) on 16 vCPUs (AMD EPYC).", "BoltzTraP2, band interpolation and Boltzmann transport (12 atoms, 4 bands, 329 irreducible k-points): 7 s on 4 vCPUs (AMD EPYC).", "BoltzTraP2, band interpolation and search for valleys (12 atoms, 4 bands, 329 irreducible k-points): 5 s on 4 vCPUs (AMD EPYC).", "Together these used 70 vCPU-minutes."]}}